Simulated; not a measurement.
{"material": "amorphous SiO₂/largely crystalline HfO₂ with an oxide layer of 50% P and 50% U", "family": "dipole layers between amorphous silica and largely crystalline hafnia", "design": {"dopant": "U", "codopant": "P", "share": 50}, "added_cations_1e14_per_cm2": {"P": 3.63, "U": 3.63}, "method": "Learned potentials made this structure. NEP89 quenched the two films, and PET-MAD relaxed them, and then, with every mass set to 25 u, melted the middle of the stack at 5000 K, held it at 3200 K for 4.5 ps, cooled it to 1400 K in 9 ps and then to 100 K, and relaxed it. r²SCAN at 500 eV (PAW, Γ point, dipole correction) then relaxed it for up to 12 steps, towards 0.12 eV/Å. Atoms tagged 0 stayed where the potentials put them, and those tagged 2 moved as one body. The undoped stacks' and crystalline oxides' values were calculated beforehand in the DFT code, with the same PAW files. A threshold shift is the vacuum step of a blank, which is the same stack with a layer of HfO₂, less this stack's. In trials with P alone, no chain of bonds joined the silica to the hafnia in 3 of 16 cells. The shift of such a cell is that of two separate faces with the oxide between them, and not of a bonded gate stack.", "check_against_measurements": "This method missed its check: for six elements, differences between mean shifts were 0.32 V off, where 0.25 was allowed and predicting no change gives 0.44. That supports a large change's direction, and not its size. The other quantities are unchecked. No measured shift was compared for P. No measured shift was compared for U.", "limits": "There is no silicon channel, gate metal or fixed charge, and the layer was put at the interface by hand. The potentials have no explicit long-range electrostatics. PET-MAD's energies favour large dipoles more than r²SCAN's do, so it probably exaggerates differences between layers. The slab's free faces can set its gap. The melt's height is fixed by an assumed volume for each oxide, which the added thickness mostly repeats.", "note": "This is one small glass. Its step scatters from glass to glass by 0.6 to 1.2 V, depending on the layer, so only the mean of many is a prediction. A state's shares are as the DFT code divides it among the atoms, and another division would give other shares.", "zero_of_the_shifts": "The blank only adds HfO₂ to HfO₂, which should shift nothing, yet its vacuum step lies 0.26 ± 0.05 V from that of the stack with no layer, for an unknown cause. So the zero of these shifts is unsure by about that much, and those from the blank were mostly more negative than the measured ones.", "threshold_shift_of_all_cells_V": {"mean": -0.467, "standard_error": 0.073, "cells": 119, "mean_from_the_stack_with_no_layer": -0.19}, "r2SCAN": {"vacuum_step_hafnia_less_silica_eV": -0.087, "slab_gap_eV": 0.29, "highest_filled_state_shares": {"O": 0.95, "Si": 0.0, "Hf": 0.05, "P": 0.0, "U": 0.0}, "lowest_empty_state_shares": {"O": 0.12, "Si": 0.0, "Hf": 0.0, "P": 0.0, "U": 0.88}, "threshold_shift_V": -1.84, "largest_force_left_eV_per_angstrom": 0.109, "dopants": {"P": {"effective_coordination_number": 3.96, "oxygen_bond_angstrom": 1.535, "share_of_its_oxygens_on_Si": 0.12, "share_of_its_oxygens_on_Hf": 0.56}, "U": {"effective_coordination_number": 4.92, "oxygen_bond_angstrom": 2.048, "share_of_its_oxygens_on_Si": 0.05, "share_of_its_oxygens_on_Hf": 0.57}}, "Si_O_Si_bridges": 46, "oxygens_on_one_Si": 4, "O_O_bonds": 0}, "structure_from_the_learned_potentials": {"cell_angstrom": [10.5, 10.5, 30.0], "elements": "O O O O Si O O Si Si Si O O Si O O O O Si Si O O O O O Si Si O Si O O O O O Si Si Si O Si Si Si Si O O O O O O Si O O O O O O O O O O Si Si Si O O Si O O Si O O O Si O O O O O Hf O O Hf O O O O Hf O O O O O O O Hf O Hf O Hf O O Hf O O Hf Hf Hf Hf O Hf Hf O O Hf O O Hf O O O O O O Hf Hf O Hf O O O O O Hf Hf Hf O O Hf O Hf O O Hf O O O P O P O O O O O O O O O U P O O O O U U O O O O O P O O U O", "tags": "101101000001100010010001011001010111111110001101100101011110111010010001211112222122122111112211122211121112211212122121211121121212222212211222111111111111111111111111111111", "positions_angstrom": [[2.129, 5.925, 10.272], [8.428, 9.501, 7.207], [1.239, 2.374, 9.38], [1.391, 1.14, 11.964], [6.46, 1.243, 5.73], [8.308, 6.876, 11.612], [7.334, 5.438, 5.447], [0.918, 10.482, 6.244], [5.293, 10.36, 7.975], [8.407, 6.592, 5.906], [3.147, 2.494, 5.813], [9.854, 5.414, 13.118], [7.215, 7.979, 11.068], [2.041, 4.934, 5.784], [6.105, 4.55, 7.697], [6.341, 0.931, 7.323], [5.071, 0.024, 9.546], [0.314, 2.493, 8.057], [7.405, 8.448, 7.902], [1.906, 10.332, 9.749], [0.814, 1.424, 6.967], [8.409, 8.034, 5.075], [5.873, 8.886, 7.514], [4.88, 5.109, 10.022], [0.693, 5.272, 6.651], [7.081, 0.506, 11.658], [3.068, 8.101, 20.971], [3.574, 0.929, 5.858], [9.287, 2.164, 8.45], [5.354, 2.675, 9.328], [3.861, 0.274, 7.334], [5.617, 1.182, 11.702], [2.281, 0.068, 5.346], [0.728, 9.481, 9.047], [2.262, 5.87, 11.874], [0.47, 4.209, 13.533], [5.282, 9.954, 17.587], [0.829, 6.423, 9.458], [9.069, 1.118, 9.656], [9.152, 5.512, 11.556], [4.876, 1.471, 10.291], [7.872, 6.982, 7.398], [10.147, 10.115, 5.296], [5.003, 0.852, 5.06], [7.216, 9.402, 11.903], [0.594, 8.003, 9.654], [0.218, 3.897, 7.316], [8.997, 2.592, 12.147], [3.38, 1.852, 10.637], [9.927, 5.966, 5.88], [1.153, 6.205, 7.879], [5.839, 7.178, 11.254], [7.592, 0.254, 5.07], [1.363, 7.125, 12.435], [3.555, 4.084, 7.824], [7.572, 0.781, 10.111], [3.775, 6.055, 12.249], [8.464, 4.035, 11.555], [1.891, 1.309, 10.452], [6.264, 4.364, 6.065], [5.189, 5.699, 11.528], [9.853, 10.244, 9.407], [10.113, 5.623, 10.242], [4.898, 4.13, 8.738], [9.719, 1.86, 10.927], [6.743, 2.852, 5.616], [3.355, 4.049, 6.198], [3.816, 0.614, 14.096], [0.94, 9.397, 7.448], [4.732, 4.597, 5.51], [8.635, 9.6, 5.597], [7.513, 8.366, 9.521], [4.533, 9.615, 23.124], [5.822, 3.981, 17.232], [7.852, 8.716, 18.794], [6.572, 4.086, 20.323], [2.301, 3.864, 19.468], [7.302, 0.868, 24.884], [2.004, 9.613, 22.918], [0.762, 2.615, 24.506], [7.301, 7.871, 24.896], [9.913, 5.188, 16.485], [7.301, 4.364, 24.89], [4.858, 4.369, 24.933], [1.226, 1.094, 17.302], [4.858, 7.863, 24.935], [4.537, 2.617, 23.119], [9.723, 6.57, 19.585], [4.226, 1.052, 21.246], [9.044, 4.571, 21.34], [0.909, 3.999, 20.892], [8.213, 7.78, 21.364], [6.006, 2.616, 24.513], [9.78, 9.614, 23.127], [5.88, 8.113, 18.572], [9.823, 9.619, 20.059], [10.153, 2.336, 20.752], [4.86, 0.868, 24.935], [7.253, 6.124, 22.935], [6.005, 9.615, 24.516], [7.502, 4.709, 14.981], [2.57, 10.39, 19.453], [1.182, 9.531, 20.955], [0.756, 6.116, 24.509], [4.804, 0.431, 15.778], [7.811, 9.627, 20.723], [0.208, 9.986, 17.507], [3.418, 7.865, 23.404], [6.001, 6.116, 24.516], [7.942, 5.159, 18.428], [0.722, 0.902, 21.423], [8.666, 7.867, 23.417], [6.311, 7.336, 16.733], [7.251, 9.617, 22.931], [7.751, 5.919, 20.375], [4.535, 6.117, 23.116], [10.114, 4.369, 24.937], [3.799, 7.537, 18.6], [2.055, 7.868, 24.882], [8.509, 0.965, 21.319], [9.782, 6.119, 23.123], [0.292, 5.979, 21.17], [9.874, 8.418, 18.48], [5.793, 9.537, 20.124], [3.421, 4.366, 23.401], [4.015, 3.656, 14.532], [5.209, 8.912, 15.07], [2.008, 2.618, 22.918], [0.499, 7.837, 21.697], [2.055, 4.362, 24.875], [5.095, 2.943, 20.994], [3.423, 0.866, 23.401], [8.669, 4.368, 23.416], [10.115, 0.867, 24.936], [9.784, 2.619, 23.123], [0.76, 9.613, 24.508], [1.42, 8.183, 19.138], [8.672, 0.867, 23.413], [2.055, 0.863, 24.872], [3.922, 2.739, 19.253], [1.965, 0.475, 13.735], [2.005, 6.122, 22.922], [10.112, 7.864, 24.94], [7.257, 2.621, 22.929], [0.86, 7.808, 13.755], [6.114, 1.608, 19.267], [0.517, 4.117, 16.525], [1.076, 4.146, 15.026], [3.634, 4.2, 21.256], [1.086, 2.251, 19.099], [5.937, 4.716, 12.55], [7.202, 7.511, 14.439], [9.879, 8.18, 13.617], [10.092, 2.881, 13.302], [1.665, 4.436, 17.481], [6.002, 1.95, 15.488], [5.724, 4.088, 14.724], [2.699, 7.436, 19.627], [10.418, 2.762, 16.806], [8.762, 2.547, 19.119], [3.293, 0.982, 17.049], [1.658, 4.481, 12.484], [4.385, 0.496, 19.223], [9.024, 6.663, 15.112], [1.767, 9.0, 13.942], [0.871, 6.82, 14.912], [7.912, 1.499, 12.669], [2.155, 5.994, 19.862], [6.049, 6.69, 19.852], [5.854, 7.551, 15.276], [1.154, 1.118, 15.301], [5.056, 6.324, 14.861], [7.234, 3.343, 18.29], [9.162, 7.844, 16.575]]}, "structure_after_r2SCAN": {"cell_angstrom": [10.5, 10.5, 30.0], "elements": "O O O O Si O O Si Si Si O O Si O O O O Si Si O O O O O Si Si O Si O O O O O Si Si Si O Si Si Si Si O O O O O O Si O O O O O O O O O O Si Si Si O O Si O O Si O O O Si O O O O O Hf O O Hf O O O O Hf O O O O O O O Hf O Hf O Hf O O Hf O O Hf Hf Hf Hf O Hf Hf O O Hf O O Hf O O O O O O Hf Hf O Hf O O O O O Hf Hf Hf O O Hf O Hf O O Hf O O O P O P O O O O O O O O O U P O O O O U U O O O O O P O O U O", "tags": "101101000001100010010001011001010111111110001101100101011110111010010001211112222122122111112211122211121112211212122121211121121212222212211222111111111111111111111111111111", "positions_angstrom": [[2.116, 6.057, 10.25], [8.428, 9.501, 7.207], [1.263, 2.393, 9.358], [1.317, 1.265, 11.92], [6.46, 1.243, 5.73], [8.264, 7.02, 11.638], [7.334, 5.438, 5.447], [0.918, 10.482, 6.244], [5.293, 10.36, 7.975], [8.407, 6.592, 5.906], [3.147, 2.494, 5.813], [9.896, 5.702, 13.07], [7.204, 8.114, 11.035], [2.041, 4.934, 5.784], [6.105, 4.55, 7.697], [6.341, 0.931, 7.323], [5.093, 0.042, 9.55], [0.314, 2.493, 8.057], [7.405, 8.448, 7.902], [1.94, 10.35, 9.748], [0.814, 1.424, 6.967], [8.409, 8.034, 5.075], [5.873, 8.886, 7.514], [4.89, 5.14, 10.001], [0.693, 5.272, 6.651], [7.115, 0.612, 11.691], [3.057, 9.106, 20.751], [3.574, 0.929, 5.858], [9.287, 2.164, 8.45], [5.357, 2.688, 9.331], [3.861, 0.274, 7.334], [5.64, 1.249, 11.712], [2.281, 0.068, 5.346], [0.73, 9.536, 9.052], [2.285, 6.032, 11.843], [0.454, 4.472, 13.486], [5.349, 10.88, 17.39], [0.798, 6.489, 9.438], [9.092, 1.208, 9.716], [9.123, 5.67, 11.56], [4.894, 1.484, 10.3], [7.872, 6.982, 7.398], [10.147, 10.115, 5.296], [5.003, 0.852, 5.06], [7.208, 9.503, 11.899], [0.538, 8.057, 9.631], [0.218, 3.897, 7.316], [8.99, 2.758, 12.185], [3.397, 1.853, 10.653], [9.927, 5.966, 5.88], [1.153, 6.205, 7.879], [5.806, 7.33, 11.096], [7.592, 0.254, 5.07], [1.516, 7.35, 12.443], [3.555, 4.084, 7.824], [7.597, 0.864, 10.146], [3.806, 6.177, 12.19], [8.424, 4.204, 11.635], [1.906, 1.337, 10.435], [6.264, 4.364, 6.065], [5.196, 5.858, 11.437], [9.902, 10.346, 9.483], [10.068, 5.722, 10.23], [4.898, 4.13, 8.738], [9.691, 2.086, 10.924], [6.743, 2.852, 5.616], [3.355, 4.049, 6.198], [3.804, 1.318, 13.986], [0.94, 9.397, 7.448], [4.732, 4.597, 5.51], [8.635, 9.6, 5.597], [7.579, 8.462, 9.504], [4.53, 10.581, 22.948], [5.851, 4.948, 17.021], [7.83, 9.625, 18.605], [6.588, 5.026, 20.135], [2.339, 4.796, 19.35], [7.299, 1.835, 24.707], [2.001, 10.579, 22.741], [0.759, 3.581, 24.33], [7.298, 8.837, 24.719], [9.895, 5.763, 16.338], [7.298, 5.33, 24.713], [4.855, 5.335, 24.756], [1.324, 1.834, 17.31], [4.855, 8.829, 24.758], [4.534, 3.583, 22.942], [9.706, 7.504, 19.454], [4.182, 1.978, 21.018], [9.04, 5.547, 21.169], [0.941, 4.977, 20.756], [8.191, 8.763, 21.19], [6.004, 3.582, 24.336], [9.777, 10.581, 22.95], [5.869, 9.033, 18.416], [9.798, 10.541, 19.894], [10.19, 3.308, 20.627], [4.857, 1.834, 24.758], [7.25, 7.09, 22.758], [6.002, 10.581, 24.339], [7.591, 5.626, 14.859], [2.47, 11.383, 19.116], [1.168, 10.485, 20.79], [0.753, 7.082, 24.332], [4.898, 1.324, 15.603], [7.808, 10.61, 20.554], [0.149, 10.833, 17.364], [3.416, 8.831, 23.227], [5.998, 7.082, 24.339], [7.927, 6.107, 18.284], [0.719, 1.837, 21.276], [8.663, 8.833, 23.241], [6.262, 8.169, 16.598], [7.248, 10.583, 22.754], [7.745, 6.924, 20.276], [4.532, 7.084, 22.939], [10.111, 5.335, 24.76], [3.774, 8.572, 18.383], [2.052, 8.835, 24.705], [8.514, 1.928, 21.141], [9.779, 7.085, 22.946], [0.316, 6.931, 21.037], [9.827, 9.298, 18.34], [5.766, 10.502, 19.929], [3.418, 5.333, 23.224], [3.971, 4.539, 14.673], [5.434, 9.83, 14.86], [2.005, 3.584, 22.741], [0.485, 8.802, 21.535], [2.052, 5.328, 24.698], [5.136, 3.867, 20.863], [3.42, 1.832, 23.224], [8.666, 5.334, 23.239], [10.112, 1.833, 24.759], [9.781, 3.585, 22.946], [0.757, 10.579, 24.331], [1.386, 9.105, 18.954], [8.669, 1.833, 23.236], [2.052, 1.83, 24.695], [3.98, 3.676, 19.077], [1.991, 0.864, 13.733], [2.002, 7.088, 22.746], [10.11, 8.83, 24.763], [7.254, 3.587, 22.752], [1.019, 8.175, 13.668], [6.177, 2.591, 19.127], [0.567, 4.755, 16.427], [1.103, 4.667, 14.939], [3.676, 5.131, 21.077], [1.133, 3.189, 19.011], [5.995, 5.017, 12.551], [7.407, 8.334, 14.437], [10.052, 8.57, 13.418], [10.09, 3.121, 13.331], [1.691, 5.232, 17.323], [6.079, 2.873, 15.287], [5.698, 4.956, 14.744], [2.688, 8.41, 19.423], [10.493, 3.4, 16.74], [8.827, 3.56, 18.997], [3.446, 1.95, 16.919], [1.642, 4.652, 12.418], [4.384, 1.459, 19.014], [9.072, 7.231, 15.0], [1.956, 9.349, 13.827], [0.914, 7.308, 14.913], [7.963, 1.598, 12.697], [2.215, 6.948, 19.664], [6.02, 7.628, 19.7], [5.965, 8.434, 15.123], [1.277, 1.627, 15.285], [5.176, 7.252, 14.568], [7.266, 4.292, 18.187], [9.283, 8.443, 16.412]]}, "run_times": ["melt and quench of 2 cells with the learned potential PET-MAD, 64 runs (174 atoms): 2,369 to 5,615 s each on 4 vCPUs (AMD EPYC, Intel Xeon).", "r²SCAN relaxation, 128 runs (174 atoms): 483 to 8,116 s each on 16 vCPUs (AMD EPYC, Intel Xeon).", "HSE06 single point, 4 runs (174 atoms): 619 to 844 s each on 16 vCPUs (AMD EPYC)."]}